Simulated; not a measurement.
{"formula": "NiPS3", "space_group": "C2/m", "property": "orbital make-up of the electronic states", "method": {"name": "r²SCAN+rVV10, with Löwdin's projections of the states", "program": "our DFT code", "known_error": "In our tests on 61 crystals, our DFT code and VASP agreed within 0.05 eV on a centre and 1 point on a share nine times in ten, but another choice of orbitals often changes a share by 10 to 60% of itself, and typically moves a centre by 0.1 eV, or by 0.3 for an early metal's d and 0.7 for a metal's p."}, "notes": ["Our DFT code projects the states on free atoms' orbitals, made orthogonal by Löwdin's method, and our own script averages over energy, so counts and shares are approximate.", "A shell's centre is the mean energy of the middle 80% of its filled states, over all its element's atoms, and its marks are the means around their 10% and 90% points. Its count includes its share of the bonds, so a formally empty shell has one too.", "Energies are from the valence-band top, and states are counted down to −12 eV, or −17 for P 3p and S 3p. A shell may have gaps between its marks, so its centre is a mean and needn't be a level. Weight in a distant band can pull a mark far out, and the centre too.", "The shares of the highest filled and the lowest empty state are means over any states that are degenerate with them. Those within 0.3 eV can differ, since a flatter band nearby can outweigh that state.", "The rest of the states lies in shells that aren't named, such as most elements' outer s, or in no orbital, as between the atoms. Most metals' empty p shells aren't projected on, so their neighbours' counts and shares take in part of that weight.", "The remaining notes are on the crystal's structure and ground state.", "Without a U, the gap in r²SCAN+rVV10 of a compound with moments on an open d shell can be several times too narrow.", "r²SCAN+rVV10 can choose the wrong magnetic order, or give one to a crystal that really has none."], "structure": {"cell": {"a": 5.806, "b": 10.053, "c": 6.628, "beta": 106.89}, "sites": [["Ni", "4g", 0, 0.1666, 0], ["P", "4i", 0.4423, 0, 0.8295], ["S", "4i", 0.2385, 0, 0.241], ["S", "8j", 0.2516, 0.3288, 0.2403]], "relaxed_in": "r²SCAN+rVV10", "starting_structure": "a calculated one from the Materials Project"}, "values": {"filled_shells": {"Ni 3d": {"electrons_per_atom": 8.5, "centre_eV": -2.18, "lower_mark_eV": -4.2, "upper_mark_eV": -0.8}, "P 3p": {"electrons_per_atom": 2.9, "centre_eV": null, "lower_mark_eV": null, "upper_mark_eV": -2.4}, "S 3p": {"electrons_per_atom": 4.6, "centre_eV": -3.17, "lower_mark_eV": -6.7, "upper_mark_eV": -0.7}}, "shares_within_0.3_eV_of_the_valence_band_top_percent": {"S 3p": 68, "Ni 3d": 25, "P 3p": 2, "the rest": 4}, "shares_within_0.3_eV_of_the_conduction_band_bottom_percent": {"Ni 3d": 62, "S 3p": 26, "P 3p": 5, "the rest": 6}, "shares_of_the_highest_filled_state_percent": {"S 3p": 72, "Ni 3d": 23, "P 3p": 2, "the rest": 4}, "shares_of_the_lowest_empty_state_percent": {"Ni 3d": 66, "S 3p": 20, "P 3p": 7, "the rest": 7}}, "ground_state": {"method": "r²SCAN+rVV10", "program": "our DFT code", "energy_above_hull_meV_per_atom": 0, "magnetic_order": "antiferromagnetic"}, "notes_on_the_results": {"notes": ["Part of P 3p lies far down, among the s bands, which pull its lower mark down to −13.8 eV, and can pull its centre too, which comes out at −7.54 eV, so neither is given as a value."]}, "run_times": {"this_property": ["Our DFT code, r²SCAN+rVV10 single point with density of states (20 atoms, 60 k-points, 540-point k-mesh for the density of states, spin-polarised): 54 s on 16 vCPUs (AMD EPYC)."]}}